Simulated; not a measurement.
{"formula": "GdFe3", "space_group": "R-3m", "property": "Bader charges", "method": {"name": "r²SCAN, with Bader's analysis of the density", "program": "our DFT code", "known_error": "In our tests on over 100 crystals, our DFT code's and VASP's mean charges of an element differed by 0.01 e in the median, and by about 0.3 e at most, in perchlorates, where our DFT code's match a calculation with all the electrons."}, "notes": ["Sites are numbered by element in the order of the structure's list, and are given only where an element's atoms differ by 0.05 e or more.", "A Bader charge is not an oxidation state: in a salt it's usually smaller, and in an alloy it also counts how the atoms share the space.", "Our own script averages the atoms' charges, and gives any maximum of the density on a bond between two like atoms of a non-metal or metalloid to those atoms.", "Electrons between the atoms, as in an electride, count as an atom's unless the density has a maximum there.", "The remaining notes are on the crystal's structure and ground state.", "r²SCAN can give a metal moments that are too large, or that the real one lacks, and can choose the wrong order."], "caution": "The crystal's structure or ground state is in some doubt; see the notes after the results.", "structure": {"cell": {"a": 5.21, "c": 24.441}, "sites": [["Gd", "3a", 0, 0, 0], ["Gd", "6c", 0, 0, 0.1421], ["Fe", "3b", 0, 0, 0.5], ["Fe", "6c", 0, 0, 0.3323], ["Fe", "18h", 0.1684, 0.8316, 0.2533]], "relaxed_in": "r²SCAN", "starting_structure": "a measured one from the Crystallography Open Database"}, "values": {"mean_charges_e": {"Gd": 1.26, "Fe": -0.42}, "charges_of_unlike_sites_e": {"Gd1": 1.43, "Gd2": 1.17, "Fe1": -0.55, "Fe2": -0.32, "Fe3": -0.43}, "mean_basin_volumes_Å3": {"Gd": 17.4, "Fe": 15.5}}, "ground_state": {"method": "r²SCAN", "program": "our DFT code", "energy_above_hull_meV_per_atom": 0, "magnetic_order": "ferrimagnetic"}, "notes_on_the_results": {"notes": ["The remaining notes are on the crystal's structure and ground state.", "Learned potentials relaxed some other structures of this formula and put them higher, and DFT didn't calculate them, so one may still be lower."]}, "run_times": {"this_property": ["Our DFT code, r²SCAN single point with Bader charges (12 atoms, 500 k-points, spin-polarised): 44 s on 16 vCPUs (AMD EPYC)."]}}